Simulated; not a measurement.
{"property": "adsorption energy", "adsorbate": "BiMe3", "adsorbate_name": "trimethylbismuth", "adsorbate_formula": "C3H9Bi", "surface": "bare Cu(111)", "series": ["Adsorption of compounds of Bi on bare Cu(111), changing the ligands", "Adsorption of the compounds MMe3 on bare Cu(111), changing the central atom M", "Adsorption of BiMe3 on the metals, nitrides and oxides that meet in selective deposition, changing the surface"], "definition": "The energy of the slab with one adsorbate, less those of the relaxed clean slab and the free adsorbate, so that a negative one means binding. It has no zero-point, thermal or spin–orbit term.", "method": "Plane-wave PAW DFT, with a dipole correction and Gaussian smearing of 0.2 eV, extrapolated to none. r²SCAN+rVV10 relaxed the slabs at a cutoff of 570 eV with a shifted 2×2 mesh, and their energies are single points with a shifted 4×4 mesh. rev-vdW-DF2 and vdW-DF2 each relaxed the lowest structure and its references again, with no search of its own (so a looser form may be lower in it) and with the slab scaled to its own lattice, at 510 eV (570 for vdW-DF2). The free adsorbate is in a box, at Γ with 0.01 eV of smearing, relaxed from a conformer that the learned potential OrbMol chose. The DFT code's cutoffs are the middle of a smooth edge, and its single points have its search for lower electronic states. The slab's runs have no spin.", "slab": "The slab was cut from the bulk crystal, with 4 atomic layers. The lowest 2 are held at the bulk's places. Its cell has 64 Cu, and one adsorbate on one side, which is 1.14 per nm².", "search": "The learned potential PET-MAD with D3 and another learned potential proposed poses from 240 starts and 48 further moves. DFT took a few steps in 8 trials, and went on to relax 5. The search was for the whole molecule, and didn't look for its reactions, whose products may lie much lower. Starts were put in contact, so a barrier may lie between the gas and a structure here.", "known_errors": "Against 16 measured energies of NH₃ and small organic molecules on Cu, Ag, Au and Pt, r²SCAN+rVV10 failed our check. It missed them by 0.22 eV on average (31% of their mean), always binding too strongly, and changes between like cases by 0.22 eV (42%). The other methods' errors in the energies were 11% in rev-vdW-DF2, 34% in vdW-DF2 and 55% in RPBE (4 cases). None of those adsorbates had Bi. Against the RPA on its own structures, on Cu, Ru, Mo and TiN, r²SCAN+rVV10 bound molecules more strongly by 0.42 eV on average (44%, in 38 cases), and atoms and radicals by 0.45 eV (12%, in 17). rev-vdW-DF2 did so by 21% and 13%. In 70 random cases, two searches that were at least as thorough as this one differed by over 0.05 eV in five (by up to 1.2 eV, or about 50%), and in a sixth only one of them found a minimum with the molecule whole. So a lower structure is missed in a few per cent or more. In 25 cases, 1.3 to 2 times the area moved the energy by 0.02 eV on average (1%), and 0.19 at most. On ten metallic faces two more held layers moved CO's and O's energies by 0.06 eV on average (2%), and by 0.13 at most.", "adsorption_energy_eV": {"r²SCAN+rVV10": -1.18, "rev-vdW-DF2": -0.92, "vdW-DF2": -0.56}, "agreement": "The 3 functionals agree on the sign. They span 0.62 eV, or 53% of r²SCAN+rVV10's value.", "log10_of_the_desorption_rate_per_s": {"about": "Only an estimate, which takes the binding energy for the barrier. Its prefactor of 1e16 per second is assumed, and could be off by two or three powers of ten. Each 0.1 eV of error in the energy is about another, and r²SCAN+rVV10 mostly binds too strongly, so the true rate is probably higher, and may lie outside the range. A reaction may come first.", "150 °C": {"r²SCAN+rVV10": 2, "range_over_the_functionals": [2, 9]}, "300 °C": {"r²SCAN+rVV10": 6, "range_over_the_functionals": [6, 11]}}, "in_r²SCAN+rVV10": {"geometry": {"about": "A bond here is a distance within 0.4 Å of the sum of two covalent radii, or 0.3 Å with H.", "binding": "Its Bi is bonded to 3 Cu of the surface, in a hollow with an atom of the next layer beneath it.", "bonds_to_the_surface": {"adsorbate Bi (which had bonds to 3 C) to surface Cu": {"ang": [2.82, 2.82, 2.96], "bond_index_ICOBI": [0.15, 0.15, 0.11]}}, "height_of_its_lowest_Bi_over_the_outermost_Cu_ang": 2.46, "angles_free_and_adsorbed_deg": {"at its bonded Bi": [[92.5, 92.5, 92.5], [97.2, 97.7, 97.9]]}, "largest_move_in_the_slab_but_for_H_ang": {"Cu": 0.02}, "shortest_distance_to_its_periodic_images_ang": 4.98}, "parts_of_the_energy_eV": {"straining_the_slab": 0.01, "straining_the_adsorbate": 0.07, "between_its_periodic_images_without_the_slab": -0.01, "joining_the_two_in_those_shapes": -1.25}, "rVV10's_term_within_the_whole_eV": -0.49, "bader_charges_e": {"net_on_the_adsorbate's_atoms": 0.26, "at_its_closest_bonds_before_and_after": {"adsorbate Bi (which had bonds to 3 C)": [0.96, 0.99], "surface Cu": [-0.03, -0.04]}}, "dipole_of_the_free_adsorbate_debye": 0.24, "work_function_clean_and_covered_eV": [4.93, 3.83], "d_band_centre_of_the_clean_site_from_the_fermi_level_eV": {"Cu": -2.6}, "other_relaxed_structures": [{"binding": "Its Bi is bonded to 1 Cu of the surface.", "closest_bonds": ["adsorbate Bi (which had bonds to 3 C) to surface Cu, 2.59 Å"], "energy_from_the_same_zero_eV": -1.16}, {"binding": "Its H is near enough to the surface's Cu for a long or partial bond.", "closest_bonds": ["adsorbate H (which had bonds to 1 C) to surface Cu, 2.23 Å"], "energy_from_the_same_zero_eV": -0.56}], "structure": {"about": "In Å, from the slab's nearest atom, with z along the outward normal.", "cell_ang": [[10.07, 0.0, 0.0], [-5.035, 8.721, 0.0], [0.0, 0.0, 27.0]], "adsorbate": ["Bi -0.15 -1.37 2.45", "C -1.98 -0.67 3.59", "H -1.76 -0.71 4.66", "H -2.80 -1.34 3.33", "H -2.19 0.34 3.26", "C 1.38 -0.14 3.57", "H 1.24 0.90 3.28", "H 2.36 -0.48 3.24", "H 1.24 -0.29 4.63", "C 0.18 -3.31 3.56", "H 0.10 -3.12 4.63", "H -0.58 -4.01 3.23", "H 1.17 -3.67 3.29"], "nearest_atoms_of_the_slab": ["Cu 0.00 0.00 0.00", "Cu -1.27 -2.20 0.00", "Cu 1.27 -2.20 0.00", "Cu 2.53 0.00 -0.01", "Cu -2.53 0.00 -0.01", "Cu 0.00 -4.38 -0.01", "Cu 1.26 2.18 0.00", "Cu -3.78 -2.19 0.00", "Cu 2.52 -4.37 0.00", "Cu -2.52 -4.37 0.00", "Cu -1.26 2.18 0.00"]}}, "as_the_other_functionals_relaxed_it": {"rev-vdW-DF2": {"lattice_longer_by_percent": 1.3, "bond_from_its_Bi_to_Cu_ang": 2.87}, "vdW-DF2": {"lattice_longer_by_percent": 5.4, "binding": "Its Bi is bonded to 1 Cu of the surface.", "bond_from_its_Bi_to_Cu_ang": 2.85}}, "orbital_levels_from_the_vacuum_eV": {"about": "An empty level within 1.2 eV of the vacuum is left out.", "r²SCAN+rVV10": {"free_adsorbate": {"highest_filled": -5.81}}}, "runs_below": "They are those on the slab with its adsorbate, and any that ran out of memory. The references' had like inputs, and are left out with their warnings. The first steps were stopped after six on purpose, which the DFT code can call a failure.", "run_times": ["relaxations with a learned potential, and not DFT (77 atoms): 18 s on one shared H100.", "search for poses with the learned potential PET-MAD-S 1.6.0 and D3 (77 atoms): 1,113 s on 16 vCPUs (AMD EPYC).", "r²SCAN+rVV10 first steps from several poses in the DFT code, 2 runs (77 atoms): 705 to 897 s each on 8 vCPUs (AMD EPYC).", "r²SCAN+rVV10 relaxation, 5 runs (77 atoms): 71 to 553 s each on 8 vCPUs (AMD EPYC).", "r²SCAN+rVV10 single point, 4 runs (77 atoms): 270 to 674 s each on 16 vCPUs (AMD EPYC).", "rev-vdW-DF2 relaxation (77 atoms): 782 s on 8 vCPUs (AMD EPYC).", "rev-vdW-DF2 single point (77 atoms): 80 s on 16 vCPUs (AMD EPYC).", "vdW-DF2 relaxation (77 atoms): 1,021 s on 8 vCPUs (AMD EPYC).", "vdW-DF2 single point (77 atoms): 118 s on 16 vCPUs (AMD EPYC)."]}